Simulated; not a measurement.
{"formula": "ZrV2", "space_group": "I4_1/amd", "property": "relaxed structure and ground state", "method": {"name": "B3LYP", "program": "dft", "in_general": "The crystal is relaxed with density functional theory in a plane-wave PAW code, using B3LYP, a hybrid functional that was fitted to molecules, with a fifth of exact exchange, with spin. DFT starts from a learned potential's guess (PET-MAD or PET-OMat) where that lies near the starting structure, and from the starting structure too where the guess goes far. A few collinear magnetic orders are tried wherever a moment survives, and the relaxation keeps the starting symmetry unless such an order lowers it. All this is at 0 K, for perfectly ordered crystals, without zero-point energy, spin–orbit coupling, a Hubbard U or long-range dispersion forces. Here r²SCAN relaxes each crystal first and searches its magnetic orders. B3LYP then relaxes it again on a coarser k-mesh, and its energy is corrected to the usual mesh by the change that r²SCAN shows between the two. In HSE06, where we tested it, that leaves an error of about 2 meV per atom in an insulator, and up to 20 in a metal. Where both functionals give a crystal no moments and a gap of over 0.15 eV, and r²SCAN shows that the coarser mesh displaces its structure, that is corrected in the same way."}, "caution": "Some of these results are doubtful; see the notes after them.", "structure": {"origin_choice": 2, "cell": {"a": 5.853, "c": 6.304}, "sites": [["Zr", "4a", 0, 0.75, 0.125], ["V", "8d", 0, 0, 0.5]], "relaxed_in": "B3LYP", "starting_structure": "a measured one from the Crystallography Open Database", "before_relaxation": {"space_group": "Fd-3m", "origin_choice": 2, "cell": {"a": 7.439}, "sites": [["Zr", "8a", 0.125, 0.125, 0.125], ["V", "16d", 0.5, 0.5, 0.5]]}}, "values": {"volume_Å3_per_atom": 18.0, "density_g_per_cm3": 5.94, "formation_energy_eV_per_atom": -0.113, "band_gap_eV": 0.0, "magnetic_order": "antiferromagnetic", "net_spin_moment_μB_per_formula_unit": 0.0, "largest_atomic_spin_moment_μB": 1.72}, "measured": ["The calculation began from the structure of COD 1539828 (Physica Status Solidi, Sectio A: Applied Research 31, 655, 1975)."], "notes_on_the_results": {"notes": ["Relaxed ZrV₂: space group I4_1/amd, 6 atoms in the primitive cell, 18.00 Å³ per atom, 5.94 g/cm³", "The crystal began in space group Fd-3m with 6 atoms in the primitive cell, and lost some of that symmetry.", "Neighbours: Zr has 12 V (4 at 2.78 and 8 at 3.37 Å) and 4 Zr at 3.32 Å. V has 6 V (4 at 2.60 and 2 at 2.93 Å) and 6 Zr (2 at 2.78 and 4 at 3.37 Å) [distorted icosahedron].", "Formation energy: −0.113 eV per atom, from hcp Zr (space group P6_3/mmc) and bcc V (space group Im-3m, ferromagnetic in the lowest state that our search found in B3LYP, unlike the real metal).", "Magnetism: undecided, since the lowest states are too close to rank with confidence. One has a net moment of 0.8 μB per formula unit, and the results here are for another, which is antiferromagnetic, with no net moment. That doubt is from r²SCAN's search. Spins are opposed in all of the V–V pairs at 2.60 Å and in none at 2.93 Å. The spins form alternating (001) layers, 1.6 Å apart. The moments within atomic spheres, whose radii are about 0.4 of each atom's shortest bond and so grow with it, are V ±1.72 μB. This order is the lowest that a search in r²SCAN found from seven collinear starts. B3LYP didn't give both parallel and opposed spins in states that can be compared, so no energy between orders is given. In r²SCAN itself, the best order with opposed spins lies 35 meV per V below parallel spins.", "B3LYP began from r²SCAN's result, and ran on a coarser k-mesh. r²SCAN makes this crystal a metal, unlike B3LYP, so it can't correct the energy for that mesh, which may leave it off by a few meV per atom.", "r²SCAN had relaxed the crystal to 17.02 Å³ per atom.", "Band gap (B3LYP): none, as the valence and conduction bands overlap, by at least 0.40 eV."]}, "run_times": {"this_calculation": ["r²SCAN single point, 14 runs: from 6 s (6 atoms, 8×8×8 k-mesh, light settings) to 1.9 min (12 atoms, 216 k-points, spin-polarised, light settings) on 4 vCPUs (Intel Xeon), summing to 5.7 min.", "r²SCAN single point (6 atoms, 10×10×10 k-mesh, spin-polarised): 8 s on 16 vCPUs (AMD EPYC).", "r²SCAN relaxation (6 atoms, 7×7×7 k-mesh, 5 steps): 9 s on 4 vCPUs (Intel Xeon).", "r²SCAN relaxation, 2 runs (6 atoms, 7×7×7 k-mesh, spin-polarised): 19 s (7 steps) and 23 s (6 steps) on 16 vCPUs.", "r²SCAN single point (12 atoms, 216 k-points, spin-polarised, light settings): 2.7 min on 4 vCPUs (Intel Xeon).", "B3LYP single point, 5 runs (6 atoms, 5×5×5 k-mesh): from 17 s to 6.0 min (spin-polarised) on 16 vCPUs (AMD EPYC), summing to 12 min.", "B3LYP relaxation, 2 runs (6 atoms, spin-polarised): 3.7 min (108 k-points, 4 steps) and 12 min (5×5×5 k-mesh, 12 steps) on 16 vCPUs.", "r²SCAN single point with band energies, 5 runs (6 atoms, 864 k-points, spin-polarised): from 8 s (bands at 30 k-points) to 56 s (bands at 584 k-points) on 16 vCPUs, summing to 1.7 min.", "Together these used 8.7 vCPU-hours."]}}